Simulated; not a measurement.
{"formula": "InGa3O6", "space_group": "P-1", "property": "surface energy and band edges", "of": {"face": "(0 1 1)", "termination": "Ga, with O at 0.54 Å beneath it as cut"}, "method": {"name": "r²SCAN on a slab, with HSE06 for the band edges that are marked so", "program": "dft", "known_error": "In our tests on ten faces, ionisation energies were on average 0.4 eV off in HSE06 and 0.8 in r²SCAN, and up to 1.1 and 1.7 too low (MgO), and seven faces' affinities 0.3 and 0.4 eV off on average, and up to 0.9 and 1.2; the surface energy is untested."}, "notes": ["The band edges are the crystal's own, and leave out the face's states in the gap.", "The cut breaks 8.4 Ga–O (1.87 Å) bonds per nm², for the two new faces together.", "The slab is bare and stoichiometric. A learned potential (PET-OMat) chose its cut and starting positions, from which r²SCAN relaxed it, with its middle held. A reconstruction may have been missed.", "The remaining notes are on the crystal's structure and ground state.", "The gap in r²SCAN is typically 20 to 30% too narrow, by our tests."], "structure": {"cell": {"a": 6.289, "b": 6.498, "c": 6.677, "alpha": 72, "beta": 61.95, "gamma": 75.79}, "sites": [["In", "2i", 0.0768, 0.3118, 0.195], ["Ga", "2i", 0.1081, 0.1729, 0.7089], ["Ga", "2i", 0.4052, 0.8117, 0.2941], ["Ga", "2i", 0.4222, 0.6883, 0.8169], ["O", "2i", 0.0628, 0.6664, 0.0614], ["O", "2i", 0.1295, 0.9665, 0.2635], ["O", "2i", 0.2392, 0.3233, 0.4042], ["O", "2i", 0.3013, 0.6778, 0.6035], ["O", "2i", 0.3683, 0.0101, 0.7688], ["O", "2i", 0.4555, 0.3527, 0.9321]], "relaxed_in": "r²SCAN", "starting_structure": "an ordered model of a disordered alloy, made by putting other elements into a structure from the Materials Project or the Crystallography Open Database and relaxing it with the learned potential PET-OMat", "slab": {"atoms": 100, "thickness_A": 23.8, "surface_cell": {"a": 6.29, "b": 7.75, "gamma": 101.5}}}, "values": {"surface_energy_J_per_m2": 1.01, "ionisation_energy_eV": 8.24, "electron_affinity_eV": 5.61, "ionisation_energy_hse06_eV": 9.1, "electron_affinity_hse06_eV": 5.34, "gap_at_face_eV": 2.21, "filled_surface_states_above_valence_top_eV": 0.43, "tensile_surface_stress_averaged_over_directions_N_per_m": -2.6, "outer_atoms_move_out_from_slab_middle_A": {"Ga": -0.65}}, "ground_state": {"method": "r²SCAN", "program": "dft", "energy_above_hull_meV_per_atom": 12, "magnetic_order": "none"}, "notes_on_the_results": {"notes": ["Relaxing forms new Ga–O bonds of 2.03 Å in place of severed ones."]}, "run_times": {"this_property": ["The learned potential PET-OMat, first guess at the structure, which DFT may not use (20 atoms): 13 s on 4 vCPUs (Intel Xeon).", "The learned potential PET-OMat, screening and relaxations of candidate slabs, 4 runs: from 2.5 min (at most 128 atoms, 1 face) to 7.5 min (at most 128 atoms, 13 faces) on 16 vCPUs, summing to 20 min.", "r²SCAN relaxation in a fixed cell (40 atoms, 9 k-points, cell with vacuum, 4 steps): 75 s on 4 vCPUs (Intel Xeon Platinum 8259CL).", "r²SCAN relaxation in a fixed cell, 4 runs (9 k-points, cell with vacuum): from 19 s (40 atoms, 9 steps) to 41 s (100 atoms, 5 steps) on 16 vCPUs (AMD EPYC), summing to 1.7 min.", "r²SCAN single point, 8 runs: from 7 s (20 atoms, 72 k-points) to 41 s (100 atoms, 12 k-points, cell with vacuum) on 16 vCPUs (AMD EPYC), summing to 2.0 min.", "r²SCAN single point, 2 runs: 14 s (20 atoms, 48 k-points) and 18 s (40 atoms, 4 k-points, cell with vacuum) on 4 vCPUs (AMD EPYC).", "r²SCAN single point with band energies, 2 runs (12 k-points, bands at 20 k-points, cell with vacuum): 36 s (60 atoms) and 79 s (100 atoms) on 16 vCPUs (AMD EPYC).", "r²SCAN single point with band energies, 2 runs (20 atoms, bands at 1 k-point): 12 s (36 k-points) and 14 s (48 k-points) on 4 vCPUs (AMD EPYC).", "HSE06 single point with band energies (20 atoms, 48 k-points, bands at 3 k-points): 76 s on 16 vCPUs (AMD EPYC).", "HSE06 single point, 2 runs (4 k-points, cell with vacuum): 3.4 min (40 atoms) and 14 min (60 atoms) on 16 vCPUs (AMD EPYC).", "Together these used 12 vCPU-hours.", "These runs were for 3 cuts of its faces together."]}}